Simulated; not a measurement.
{"step": "BH2N(C(CH3)(NCH3))(CH3)* → Me-amd* + BH2*", "abbreviations": {"Me-amd": "N,N'-dimethylacetamidinate, C4H9N2"}, "face": "Ru(10-15)", "about": "Part of a network of reactions for the thermal atomic layer deposition of Ru on itself. The slab was cut from the crystal at rev-vdW-DF2's lattice (a = 2.711, c = 4.276 Å), and is 7.2 Å thick, with its lowest 50% of atoms held. It has narrow (0001) terraces, between steps of both close-packed sorts. In rev-vdW-DF2's tests of this slab with Cl, CO and an adatom, a finer k-mesh than the energies' moved an energy of adsorption by up to 0.01 eV (0.6%), a wider cell (where the site was the same) by 0.01 eV (0.6%), and more held layers by 0.13 eV (7.0%), where the percentages are of those energies' mean size.", "method": "Plane-wave PAW DFT in our DFT code. rev-vdW-DF2 made the structures and vibrations, from starts that learned potentials proposed, and r²SCAN+rVV10, optB88-vdW and RPBE are single points on those structures. optB88-vdW is close kin to rev-vdW-DF2, so their agreement shows little, and RPBE has no dispersion, so it binds large fragments too weakly. A star marks what is adsorbed. Each fragment is alone in its cell on a clean face, where a film that grows is crowded and rough. Energies are electronic, with no zero-point energy unless they say so. The slab is Ru80, with its lowest 40 atoms held, in a cell of 1.35 nm² by 25 Å, with a dipole correction. Its k-mesh is 2×2 shifted for structures and 3×3 for energies, which are extrapolated from a Gaussian smearing of 0.2 eV. Each energy had a search for lower electronic states. rev-vdW-DF2's also tested for a magnet, and the other methods have spin only where it found one. Wavenumbers are with the slab held still, so by the reduced mass the stretch of a bond to one of its atoms is too low, by up to about half where that atom is much the lighter. Reactants and products are each at their lowest found, and apart, from runs that aren't among those timed here. Free molecules and solids were relaxed in rev-vdW-DF2 too, in cells and meshes of their own, and each method has one cutoff for them and the slab. Atoms count as bonded within 1.22 times the sum of their covalent radii plus 0.1 Å, and hollows of different stacking aren't told apart.", "search": "The learned potential PET-MAD began 18 scans and 40 guesses with the bonds half made, and refined the lowest, which it also tried at 24 other places. Another learned potential climbed from 32 copies of the lowest tops. DFT tried 4 of the lowest paths, and a lower one may exist. Moves between sites and conformers are taken to be faster than the step. One calculator jumped between all these structures, which is the likely cause of any warning on its trajectory's energy.", "known_errors": ["Against 15 barriers of small molecules on Ru, Rh, Ir and NiAl, derived from measurements (three are those of functionals that match molecular beams, one of them RPBE), the mean absolute error was 0.41 eV (46% of the mean size) in rev-vdW-DF2, 0.50 (55%) in r²SCAN+rVV10, 0.35 (39%) in optB88-vdW and 0.16 (18%) in RPBE. On average rev-vdW-DF2 put the 7 from the gas 0.56 eV (77%) too low, the 5 splittings on the surface 0.29 eV (31%) too low and the 3 recombinations 0.28 eV (22%) too high. In rev-vdW-DF2, 29 differences between them of over 0.2 eV (0.87 on average) were 58% off, and 86% had the right sign. So rev-vdW-DF2 missed our pass mark (0.2 eV and 25%, with differences under 50% off and 85% right in sign). RPBE met it. Trends between faces are barely tested. No measured case had a halogen, a precursor or a large ligand, or was on Mo or a silicide.", "A random 162 steps were searched again on PET-MAD alone, about three times as hard and from another seed. In rev-vdW-DF2 its top was over 0.1 eV lower (about 14% of a typical barrier) in 24, and that much higher in 11. Only 10 of the lower ones were converged saddles that lead to the products, and those were at most 0.5 eV lower.", "As a test of the program alone, VASP made r²SCAN+rVV10 single points on the same structures for 1099 steps of smaller fragments without spin. Its barriers differed from our DFT code's by a mean 0.004 eV (0.6% of their mean size), and by at most 0.03."], "outcome": "The top is a saddle that was converged on DFT's forces, with a negative curvature along its mode. DFT relaxations from its two sides gave the structures before and after it. Those could stop at 0.05 eV/Å, so either may be a shelf and no true minimum.", "top_above_the_reactants_eV": {"rev-vdW-DF2": 0.81, "r²SCAN+rVV10": 0.8, "optB88-vdW": 0.77, "RPBE": 0.41, "range": "0.40 eV, 57% of their mean size (0.04 eV without RPBE)"}, "top_above_the_free_molecule_eV": {"rev-vdW-DF2": -2.81, "r²SCAN+rVV10": -3.31, "optB88-vdW": -2.66, "RPBE": -1.12, "range": "2.19 eV, 88% of their mean size (0.65 eV without RPBE)", "signs": "agree"}, "reaction_energy_eV": {"rev-vdW-DF2": -0.25, "r²SCAN+rVV10": -0.37, "optB88-vdW": -0.31, "RPBE": -0.69, "range": "0.44 eV, 109% of their mean size (0.12 eV without RPBE)", "signs": "agree"}, "rates": {"about": "By transition-state theory, at kT/h over the highest in free energy of the top and the two sides, with no tunnelling, diffusion or count of equivalent paths. Where two fragments meet, a constant is per site, and is to be multiplied by both coverages. The adsorbate's atoms vibrate harmonically on a rigid slab, with imaginary modes and those under 50 cm⁻¹ raised to that, which understates the entropy of what is loosely bound.", "°C": [200, 300, 400], "forward": {"rev-vdW-DF2_zero_point_change_to_the_top_eV": -0.04, "rev-vdW-DF2_prefactor_over_the_top_at_300_°C_per_s": "4.1e+13", "log10_rate_constant_per_s": {"rev-vdW-DF2": [5.2, 6.8, 7.8], "r²SCAN+rVV10": [5.4, 6.9, 7.9], "optB88-vdW": [5.8, 7.2, 8.2], "RPBE": [9.6, 10.3, 10.9], "range": [4.4, 3.5, 3.1], "range_without_RPBE": [0.6, 0.4, 0.4]}}, "backward": {"rev-vdW-DF2_zero_point_change_to_the_top_eV": 0.05, "rev-vdW-DF2_prefactor_over_the_top_at_300_°C_per_s": "1.6e+12", "log10_rate_constant_per_s": {"rev-vdW-DF2": [0.3, 2.4, 3.8], "r²SCAN+rVV10": [-0.8, 1.5, 3.1], "optB88-vdW": [0.3, 2.3, 3.8], "RPBE": [0.0, 2.1, 3.6], "range": [1.1, 0.9, 0.7], "range_without_RPBE": [1.1, 0.9, 0.7]}}, "from_the_gas": {"about": "Of an ideal gas that is trapped at every collision, and then either leaves or takes this step, on 15 sites a nm².", "collisions_per_site_and_s_at_10_Pa": [8200.0, 7400.0, 6800.0], "log10_chance_per_collision": {"rev-vdW-DF2": [0.0, 0.0, 0.0], "r²SCAN+rVV10": [0.0, 0.0, 0.0], "optB88-vdW": [0.0, 0.0, 0.0], "RPBE": [0.0, 0.0, 0.0], "range": [0.0, 0.0, 0.0], "range_without_RPBE": [0.0, 0.0, 0.0]}}}, "in_rev-vdW-DF2": {"apart": {"BH2N(C(CH3)(NCH3))(CH3)*": "B to 3 Ru; H to 1 Ru (×2); N to 1 Ru; C to 1 Ru; N to 2 Ru", "BH2*": "B to 5 Ru; H to 1 Ru", "Me-amd*": "N to 1 Ru (×2)"}, "along_the_path": {"before": {"eV_against_the_top_on_the_structures_mesh": -0.4, "parting_B1–N4_Å": 1.59, "bonded": "B to 3 Ru; H to 1 Ru (×2); N to 1 Ru (×2)"}, "top": {"eV_against_the_top_on_the_structures_mesh": 0.0, "parting_B1–N4_Å": 2.21, "bonded": "B to 3 Ru; H to 1 Ru (×2); N to 1 Ru (×2)"}, "after": {"eV_against_the_top_on_the_structures_mesh": -0.38, "parting_B1–N4_Å": 3.12, "bonded": "B to 5 Ru; H to 2 Ru; N to 1 Ru (×2)"}}, "at_the_top": {"bonds_to_the_slab_Å": {"B1–Ru(s)": [2.1, 2.19, 2.2], "H2–Ru(s)": [1.81], "H3–Ru(s)": [1.87], "N4–Ru(s)": [2.12], "N14–Ru(s)": [2.07]}, "own_bonds_Å": {"B1–H2": 1.38, "B1–H3": 1.31, "N4–C5": 1.47, "N4–C9": 1.37, "C9–C10": 1.5, "C9–N14": 1.32, "N14–C15": 1.46}, "bader_charge_e": -0.48, "bader_charges_e": {"B1": 0.66, "N4": -1.07, "C5": 0.3, "C9": 0.98, "C10": 0.02, "N14": -1.1, "C15": 0.32}, "work_function_eV": {"clean": 4.87, "with_it": 3.84}, "d_band_centre_of_the_bonded_atoms_when_clean_eV": -1.45, "largest_move_of_a_slab_atom_Å": 0.14, "wavenumbers_cm-1": "234i 49 82 92 110 164 177 222 226 246 263 318 353 398 402 474 515 557 563 607 758 799 945 958 1000 1016 1071 1081 1101 1129 1131 1151 1314 1353 1373 1396 1409 1418 1426 1437 1446 1451 1476 1496 1796 2902 2902 2949 2967 2970 2973 2988 3009 3078", "structure_Å": "B1 0.00 0.00 0.11; H2 0.68 -1.19 0.28; H3 -1.04 -0.08 0.90; N4 1.26 0.94 1.66; C5 0.41 1.98 2.26; H6 -0.05 2.55 1.45; H7 1.01 2.67 2.88; H8 -0.40 1.54 2.88; C9 1.78 -0.02 2.49; C10 1.46 0.04 3.96; H11 2.05 -0.68 4.54; H12 1.63 1.04 4.37; H13 0.39 -0.20 4.12; N14 2.51 -0.99 1.97; C15 3.06 -2.05 2.82; H16 2.26 -2.63 3.31; H17 3.73 -1.64 3.60; H18 3.65 -2.72 2.20; Ru(s) 0.37 -1.46 -1.48; Ru(s) 0.08 1.33 -1.51; Ru(s) -2.03 -0.30 -0.67; Ru(s) 2.32 1.50 -0.09; Ru(s) 2.73 -1.16 -0.08"}}, "notes": ["No barrier was sought between the gas and its adsorbed state."], "run_times": ["a search for a fragment's poses with the learned potential PET-MAD (98 atoms): 848 s on 16 vCPUs (AMD EPYC).", "a search for a step's saddles with the learned potential PET-MAD (98 atoms): 978 s on 16 vCPUs (AMD EPYC).", "rev-vdW-DF2 search for a saddle and its ends in our DFT code, with the learned potential PET-MAD choosing the steps, 2 runs (98 atoms): 725 to 1,859 s each on 16 vCPUs (AMD EPYC, Intel Xeon).", "rev-vdW-DF2 relaxation of a slab in our DFT code (80 atoms): 45 s on 16 vCPUs (AMD EPYC).", "rev-vdW-DF2 single point on a slab in our DFT code, with a search for lower electronic states, 3 runs (80 to 98 atoms): 31 to 439 s each on 16 vCPUs (AMD EPYC).", "r²SCAN+rVV10 single point on a slab in our DFT code, with a search for lower electronic states, 2 runs (80 to 98 atoms): 170 to 515 s each on 16 vCPUs (AMD EPYC, Intel Xeon).", "optB88-vdW single point on a slab in our DFT code, with a search for lower electronic states, 2 runs (80 to 98 atoms): 45 to 95 s each on 16 vCPUs (AMD EPYC, Intel Xeon).", "RPBE single point on a slab in our DFT code, with a search for lower electronic states, 2 runs (80 to 98 atoms): 39 to 56 s each on 16 vCPUs (AMD EPYC).", "searches for saddles and their ends with a learned potential, and not DFT (98 atoms): 23 s on one shared H100.", "rev-vdW-DF2 force constants of an adsorbate by finite differences in our DFT code, 3 runs (98 atoms): 864 to 3,419 s each on 16 vCPUs (AMD EPYC, Intel Xeon)."]}